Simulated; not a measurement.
{"material": "bilayer MgI₂", "family": "bilayers of layered halides, oxides and other crystals", "design": {"layer": "MgI2"}, "joint": "bilayer MgI₂", "method": "Two layers in vacuum, at 0 K, with their atoms and lattice relaxed in r²SCAN+rVV10 (PAW, 500 eV, and 700 eV for the lattice). They are also pressed up to 1.2 Å closer and relaxed again, and the lower minimum is kept. Stiffnesses are those between the layers' centres of mass, with each plane of atoms free to move as a whole, and that for shear is the mean of two directions. The parted layers keep the joint's lattice. Where a crystal has two unlike gaps that alternate, only one is calculated. Band gaps are found on a k-mesh, where any spin–orbit shift is r²SCAN's, and any shift to HSE06 is interpolated from a mesh that may be coarser. Energies and forces have no spin–orbit coupling or dipole correction. No other stacking, magnetic order or charge-density wave is sought.", "check_against_measurements": {"summary": "The gap was compared with those of 43 bulk crystals (Crystallography Open Database), 36 of them with halogens outermost. On the 40 that gave a value it was 0.02 Å too wide on average, and 0.11 Å off in a change between two of them, against 1.0 Å for predicting none. Only three had gaps under 2 Å, which came out about 0.16 Å too narrow, and without them the error is 0.09 Å against 0.46. All but one had at most 8 atoms in a layer's cell, as only half of the list does. The comparison leaves out hydroxides, which are unchecked, and five layers with pnictogens outermost that had been compared earlier, one of which was 1.1 Å wider than its bulk crystal. The stiffnesses were compared with 13 crystals' each, nearly all from a bulk crystal's elastic constants or vibrations, which needn't be a bilayer's. A change in the shear stiffness was off by a factor of 2.3, against 2.7 for predicting none, and one in the normal stiffness by a factor of 2.6, which is no better than predicting none. Without that same pnictogen the factors are 1.5 and 1.9. The work of separation is unchecked.", "properties": {"gap between the layers": {"bar": "met", "least_change_taken_as_resolved": "0.35 Å"}}, "failed": {"normal stiffness": "an error in a change of 0.96 in the logarithm, against a bar of 0.25 and 0.88 for predicting no change"}}, "start": "The layers began as they lie in a measured crystal, of space group 164 (the Crystallography Open Database's entry 2013551; Brogan et al., Acta Crystallographica C, 2003). Their gap began at 3.54 Å. Once relaxed, they were pressed 1.2 Å closer and relaxed again, which led to the same energy, within 0.002 J/m².", "spins": "The calculation has no spin polarisation.", "k_mesh": [15, 15], "values": {"normal_stiffness_GPa_per_nm": 32.5, "breathing_mode_per_cm": 24.3, "breathing_mode_share_of_rigid_motion": 1.0, "shear_stiffness_GPa_per_nm": 8.3, "shear_modes_per_cm": [12.3, 12.3], "gap_between_outermost_nuclei_angstrom": 3.561, "nearest_atoms": "I–I", "nearest_distance_angstrom": 4.29, "work_of_separation_J_per_m2": 0.181, "rigid_pull_angstrom_and_J_per_m2": [[-0.3635, 0.0324], [-0.1835, 0.0069], [-0.0035, 0.0], [0.1765, 0.0045], [0.3565, 0.0155], [0.5365, 0.0296], [0.7165, 0.0448], [0.8965, 0.0597], [1.0765, 0.0736]], "one_layer_as_it_lies_in_the_joint": {"method": "HSE06 plus r²SCAN's spin–orbit shift", "band_gap_eV": 4.3}, "bilayer": {"method": "HSE06 plus r²SCAN's spin–orbit shift", "band_gap_eV": 4.26}}, "structure_before_relaxing": {"lattice_angstrom": [[4.154, 0.0, 0.0], [-2.077, 3.5975, 0.0], [0.0, 0.0, 25.92]], "symbols": ["Mg", "I", "I", "Mg", "I", "I"], "positions_angstrom": [[0.0, 0.0, 9.529], [2.077, 1.199, 7.866], [0.0, 2.398, 11.192], [0.0, 0.0, 16.391], [2.077, 1.199, 14.728], [0.0, 2.398, 18.054]], "layer": [0, 0, 0, 1, 1, 1]}, "structure": {"lattice_angstrom": [[4.156, 0.0, 0.0], [-2.078, 3.5992, 0.0], [0.0, 0.0, 25.92]], "symbols": ["Mg", "I", "I", "Mg", "I", "I"], "positions_angstrom": [[0.0, 0.0, 9.512], [2.078, 1.2, 7.843], [0.0, 2.399, 11.181], [0.0, 0.0, 16.412], [2.078, 1.2, 14.742], [0.0, 2.399, 18.081]], "layer": [0, 0, 0, 1, 1, 1]}, "run_times": ["r²SCAN+rVV10 relaxation of the lattice in the DFT code, 2 runs (6 atoms): 151 to 366 s each on 4 vCPUs (Intel Xeon).", "r²SCAN+rVV10 relaxation, 3 runs (3 to 6 atoms): 30 to 35 s each on 4 vCPUs (Intel Xeon).", "r²SCAN+rVV10 single points, 6 runs (6 atoms): 182 to 414 s each on 4 vCPUs (Intel Xeon).", "r²SCAN+rVV10 band edges, 4 runs (3 to 6 atoms): 4 to 8 s each on 16 vCPUs (AMD EPYC, Intel Xeon).", "r²SCAN spin–orbit band edges, 2 runs (3 to 6 atoms): 12 to 51 s each on 16 vCPUs (AMD EPYC, Intel Xeon).", "HSE06 band edges, 2 runs (3 to 6 atoms): 13 to 30 s each on 16 vCPUs (AMD EPYC, Intel Xeon)."]}